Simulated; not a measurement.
{"formula": "La3Ir2CuIn3", "space_group": "P-62m", "property": "electric field gradients and quadrupole couplings", "method": {"name": "r²SCAN", "program": "dft", "known_error": "These runs use's own PAW data, which differ from the ground state's."}, "notes": ["The gradients are for atoms at rest. Vzz is the tensor's principal value of largest size. A coupling is the size of eQVzz/h, for the isotope's tabulated quadrupole moment Q (Stone, IAEA, INDC(NDS)-0833, 2021).", "Spin–orbit coupling is left out, which can move the gradients at and beside Ir and In. In our tests it moved some heavy elements' by next to nothing, and Bi's in Bi₂Se₃ by over half."], "caution": "Some of these results are doubtful; see the notes after them.", "structure": {"cell": {"a": 7.585, "c": 4.178}, "sites": [["La", "3f", 0.4205, 0, 0], ["Ir", "2d", "1/3", "2/3", 0.5], ["Cu", "1a", 0, 0, 0], ["In", "3g", 0.7588, 0, 0.5]], "relaxed_in": "r²SCAN", "starting_structure": "a guess, made by putting other elements into another crystal's structure, and relaxing or resizing it with learned potentials"}, "values": {"sites": {"La": {"Vzz_1e21_V_per_m2": -10.2, "asymmetry": 0.21, "isotope": "139La", "quadrupole_coupling_size_MHz": 51.0, "highest_NQR_line_MHz": 10.9}, "Ir": {"Vzz_1e21_V_per_m2": 30.6, "asymmetry": 0.0, "Vzz_axis": "along c", "isotope": "191Ir", "quadrupole_coupling_size_MHz": 604, "highest_NQR_line_MHz": 302}, "Cu": {"Vzz_1e21_V_per_m2": 0.71, "asymmetry": 0.0, "isotope": "63Cu", "quadrupole_coupling_size_MHz": 3.79, "highest_NQR_line_MHz": 1.89}, "In": {"Vzz_1e21_V_per_m2": 1.89, "asymmetry": 0.29, "isotope": "115In", "quadrupole_coupling_size_MHz": 35.2, "highest_NQR_line_MHz": 5.83}}}, "ground_state": {"method": "r²SCAN", "program": "dft", "energy_above_hull_meV_per_atom": 0, "magnetic_order": "none"}, "notes_on_the_results": {"notes": ["By Löwdin's projections in the DFT code, Ir's d orbitals hold 8.16 electrons, and dxy + dx²−y² − (dxz + dyz)/2 − dz² is −0.01, with z along the axis of Vzz. These counts move charge from anions to cations, so they compare only between sites with like neighbours, and to about 0.03 electron. A positive imbalance makes Vzz more positive, but uneven p orbitals, which aren't counted, often outweigh it.", "The gradient at Ir is less sure than the known error says.", "At La, Cu and In, a coarser mesh of k-points may change the gradient by up to a quarter, or by 0.04 × 10²¹ V/m² where it is small."]}, "run_times": {"this_property": ["r²SCAN single point with electric field gradients (9 atoms, 2,420 k-points): 4.0 min on 4 vCPUs (Intel Xeon).", "r²SCAN single point with electric field gradients on a coarser k-mesh as a check (9 atoms, 1,215 k-points): 48 s on 4 vCPUs (Intel Xeon).", "r²SCAN single point (9 atoms, 588 k-points): 36 s on 4 vCPUs (AMD EPYC).", "Together these used 21 vCPU-minutes."]}}